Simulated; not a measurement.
{"formula": "Au2Al2Sn", "space_group": "P6_3/mmc", "property": "Mössbauer parameters", "of": {"nucleus": "197Au"}, "method": {"name": "r²SCAN", "program": "dft", "known_error": "Those of linear gold(I) were 11 to 38% too small, and those of square-planar gold(III) up to 1.9 mm/s off, most of all where the measured one is near zero."}, "notes": ["Spin–orbit coupling is left out, which can move the gradients at and beside Au and Sn. In our tests it moved some heavy elements' by next to nothing, and Bi's in Bi₂Se₃ by over half.", "The line was fitted to shifts from −1.47 to +2.45 mm/s, so one outside that range may be further off."], "structure": {"cell": {"a": 4.252, "c": 12.71}, "sites": [["Au", "4f", "1/3", "2/3", 0.1334], ["Al", "4f", "1/3", "2/3", 0.5665], ["Sn", "2b", 0, 0, 0.25]], "relaxed_in": "r²SCAN", "starting_structure": "a calculated one, made by putting other elements into a structure from the Materials Project or the Crystallography Open Database and relaxing it with the learned potential PET-OMat"}, "values": {"sites": {"Au": {"isomer_shift_mm_per_s": null, "quadrupole_splitting_mm_per_s": -0.14, "Vzz_1e21_V_per_m2": -1.3, "asymmetry": 0, "Vzz_axis": "along c (towards a neighbouring Al)"}}}, "ground_state": {"method": "r²SCAN", "program": "dft", "energy_above_hull_meV_per_atom": 9, "magnetic_order": "none"}, "notes_on_the_results": {"notes": ["The parameters are for atoms at rest. Velocities are for the γ ray of 77.3 keV. The splitting has the sign of eQVzz, for the ground level's tabulated quadrupole moment Q of +547 mb (Stone, IAEA, INDC(NDS)-0833, 2021).", "At Au the isomer shift comes out as +4.89 mm/s.", "At Au, a coarser mesh of k-points changes the quadrupole splitting by 0.01 mm/s.", "By Löwdin's projections in the DFT code, Au's d orbitals hold 9.54 electrons, and dxy + dx²−y² − (dxz + dyz)/2 − dz² is +0.01, with z along the axis of Vzz. These counts move charge from anions to cations, so they compare only between sites with like neighbours, and to about 0.03 electron. A positive imbalance makes Vzz more positive, but uneven p orbitals, which aren't counted, often outweigh it.", "The isomer shift is against a source in Pt, from the density at the nucleus by a straight line that is fitted to the measured shifts of 12 sites. It misses those by nearly a fifth of their range, so the shift isn't given as a value."]}, "run_times": {"this_property": ["r²SCAN single point with electric field gradients (10 atoms, 2,527 k-points): 36 s on 4 vCPUs (Intel Xeon).", "r²SCAN single point with electric field gradients on a coarser k-mesh as a check (10 atoms, 1,125 k-points): 94 s on 4 vCPUs (Intel Xeon).", "r²SCAN single point (10 atoms, 576 k-points): 22 s on 4 vCPUs (AMD EPYC).", "Together these used 10 vCPU-minutes."]}}